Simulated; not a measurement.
{"material": "TiOs on Ga₂AsSb(001)", "family": "metallic compounds on III–V and II–VI semiconductors", "design": {"semiconductor": "Ga2AsSb", "face": "(001)", "contact": "TiOs"}, "name": "TiOs on Ga₂AsSb(001)", "semiconductor": "Ga2AsSb", "semiconductor_face": "(001)", "contact": "TiOs", "contact_structure": "relaxed from COD 1537945", "contact_space_group": "Pm-3m", "spin": "none, so any magnetic order is left out", "terminating_element": null, "segregated_element": null, "method": "Periodic cells of alternating semiconductor and contact, each with two interfaces and its own orientation of the contact, which takes the strain. The learned potential PET-MAD chose each cell's endings and arrangement. Our DFT code then relaxed all but the semiconductor's middle in r²SCAN (PAW, 480 eV). A barrier joins r²SCAN's Fermi level to the bulk's HSE06 band edges through the electrostatic potential in that middle, with spin–orbit coupling in the valence edge. It and the interface energy are means of the cell's two interfaces. The interface energy is against the bulk semiconductor and the strained contact, whose strain energy is the learned potential's, at the chemical potentials given, which are in the middle of any range that is left free, and against the pure element for any added atoms. That with no reservoir has each cell at the potentials that favour it least, of those that the two crystals allow with the difference between the two mixed elements held as given. A relaxation has settled once its forces are under 0.12 eV/Å and the next step promises under 0.03 eV, or once they are under 0.35 eV/Å and two steps have gained under 0.03 eV.", "check_against_measurements": {"summary": "This method failed its comparison with measurements on such contacts. Against 47 published barriers of cleanly laid contacts on III–V crystals, nearly all pure metals and two on an antimony-covered face, it was 0.30 eV off (root mean square), and 0.19 eV too low on average. The difference between two contacts on one crystal was 0.22 eV off, which is worse than the 0.17 eV of predicting none, though the difference between two semiconductors under one metal did beat that. These compounds, the ordered alloys and interface energies are unchecked. So these values are this method's, and aren't known to be a real contact's.", "properties": {}}, "notes": ["with one cell, the barrier is that of the arrangement found, and another search could give a different one", "arsenic's chemical potential is against its layers as r²SCAN relaxed them, which lie much further apart than in grey arsenic", "every interface is clean and at 0 K; the search lets the outer 3 to 4 Å of each crystal mix, which for a reactive metal can take up most or all of the contact, as that may be only 11 Å thick", "the search is short and can miss the lowest arrangement, and the barriers have no image lowering or band bending", "the k-mesh is shifted to leave out the zone's centre, so states at a band's very edge aren't sampled; a negative barrier means that the Fermi level lies in the band, and its size is rough", "VASP supplied the band edges' small steps from the k-mesh to the true extrema, and the spin–orbit shift", "the two mixed elements' chemical potentials differ as the energies of formation of GaAs and GaSb do, or as nearly as the contact allows", "Ga₂AsSb is an ordered crystal, which stands for the alloy with equal parts", "a parent compound's calculated gap is 0.2 to 0.4 eV too narrow, so this crystal's is probably narrower than the real alloy's"], "caution": "Some of these results are doubtful; see the notes after them.", "electron_barrier_eV": 0.29, "hole_barrier_eV": 0.12, "hse06_band_gap_eV": 0.41, "interface_energy_J_per_m2": 1.04, "interface_energy_with_no_reservoir_J_per_m2": 1.8, "values_are": "means over the cells", "cells_without_a_result": 0, "barrier_standard_error_eV": 0.17, "barrier_standard_error_is": "from the difference between a cell's two interfaces", "chemical_potentials_against_the_elements_eV": {"Ga": -0.2, "As": -0.63, "Sb": -0.2, "Ti": -0.81, "Os": -0.81}, "cells": [{"contact_face": "(100)", "contact_strains_percent": [1.0, 1.0], "area_angstrom2": 87.2, "formula": "As25Ga40Os36Sb20Ti45", "electron_barrier_eV": 0.29, "hole_barrier_eV": 0.12, "interface_energy_J_per_m2": 1.04, "rough_electron_barriers_at_the_semiconductors_upper_and_lower_faces_from_the_field_in_its_middle_eV": [0.46, 0.12], "depth_of_the_deepest_atom_whose_bonding_differs_from_the_bulks_angstrom": 4.4, "k_mesh": [4, 4, 1], "largest_force_eV_per_angstrom": 0.101, "relaxation_settled": true, "thickest_mixed_layer_angstrom": 0.0, "contact_atoms": 81, "contact_atoms_over_3.6_angstrom_from_the_semiconductors": 47, "structure_from_the_learned_potential": {"lattice_angstrom": [[4.176, 8.351, 0.0], [-8.351, 4.176, 0.0], [4.766, -0.426, 38.937]], "species": ["Ti", "Ti", "Ti", "Ti", "Ti", "Ti", "Ti", "Ti", "Ti", "Os", "Os", "Os", "Os", "Os", "Os", "Os", "Os", "Os", "Ti", "Ti", "Ti", "Ti", "Ti", "Ti", "Ti", "Ti", "Ti", "As", "As", "As", "Ga", "As", "As", "Ga", "Ga", "Ga", "Ga", "Ga", "Sb", "Sb", "Sb", "Sb", "Sb", "Ga", "Ga", "Ga", "Ga", "Ga", "As", "As", "As", "As", "As", "Ga", "Ga", "Ga", "Ga", "Ga", "Sb", "Sb", "Sb", "Sb", "Sb", "Ga", "Ga", "Ga", "Ga", "Ga", "As", "As", "As", "As", "As", "Ga", "Ga", "Ga", "Ga", "Ga", "Sb", "Sb", "Sb", "Sb", "Sb", "Ga", "Ga", "Ga", "Ga", "Ga", "As", "As", "As", "As", "As", "Ga", "Ga", "Ga", "Ga", "Ga", "Sb", "Sb", "Sb", "Sb", "Sb", "Ga", "Ga", "Ga", "Ga", "As", "As", "As", "As", "As", "Ti", "Ti", "Ti", "Ti", "Ti", "Ti", "Ti", "Ti", "Ti", "Os", "Os", "Os", "Os", "Os", "Os", "Os", "Os", "Os", "Ti", "Ti", "Ti", "Ti", "Ti", "Ti", "Ti", "Ti", "Ti", "Os", "Os", "Os", "Os", "Os", "Os", "Os", "Os", "Os", "Ti", "Ti", "Ti", "Ti", "Ti", "Ti", "Ti", "Ti", "Ti", "Os", "Os", "Os", "Os", "Os", "Os", "Os", "Os", "Os"], "cartesian_positions_angstrom": [[-2.211, 6.073, -17.972], [0.583, 4.67, -17.963], [-3.605, 3.277, -17.945], [-0.816, 1.876, -17.941], [-0.816, 8.858, -17.93], [1.98, 7.454, -17.925], [-4.99, 7.46, -17.939], [-6.389, 4.666, -17.922], [-3.601, 10.244, -17.892], [-1.511, 3.991, -16.488], [-0.133, 6.736, -16.412], [-4.28, 5.369, -16.405], [1.271, 2.589, -16.398], [-2.911, 8.139, -16.36], [4.062, 8.155, -16.344], [2.655, 5.334, -16.35], [-1.51, 10.936, -16.337], [1.283, 9.558, -16.33], [-0.81, 8.766, -14.904], [1.909, 7.368, -14.905], [-2.181, 6.006, -14.859], [-3.477, 3.402, -14.861], [-0.819, 2.039, -14.862], [0.438, 4.621, -14.839], [-6.327, 4.771, -14.837], [-4.996, 7.389, -14.836], [-3.616, 10.209, -14.717], [3.998, 8.273, -13.639], [-1.334, 11.005, -13.591], [2.499, 5.275, -13.527], [1.242, 9.353, -13.376], [-2.819, 8.022, -13.354], [-1.554, 4.129, -13.109], [-0.088, 6.809, -12.949], [-7.047, 6.724, -12.987], [-4.302, 5.578, -12.861], [-2.377, 9.983, -11.522], [-2.042, 2.276, -11.496], [-4.685, 10.418, -10.372], [0.282, 2.096, -10.327], [-0.591, 6.306, -10.232], [-3.558, 6.239, -10.21], [-0.115, 10.477, -10.125], [-4.114, 12.436, -8.763], [-4.149, 8.446, -8.721], [0.008, 4.154, -8.718], [-0.029, 8.339, -8.613], [-4.141, 4.238, -8.575], [-6.263, 4.21, -7.289], [2.099, 4.182, -7.339], [2.117, 8.34, -7.339], [-2.044, 4.133, -7.256], [-2.109, 8.386, -7.252], [-2.087, 10.474, -5.895], [-6.277, 6.298, -5.916], [2.094, 6.262, -5.931], [-2.085, 2.044, -5.901], [-2.088, 6.261, -5.903], [-4.176, 2.088, -4.326], [-4.176, 6.264, -4.326], [-4.176, 10.439, -4.326], [0.0, 2.088, -4.326], [0.0, 6.264, -4.326], [-4.176, 4.176, -2.748], [-4.176, 8.351, -2.748], [0.0, 0.0, -2.748], [0.0, 4.176, -2.748], [0.0, 8.351, -2.748], [-6.264, 4.176, -1.374], [2.088, 4.176, -1.374], [2.088, 8.351, -1.374], [-2.088, 4.176, -1.374], [-2.088, 8.351, -1.374], [-2.088, 10.439, 0.0], [-6.264, 6.264, 0.0], [2.088, 6.264, 0.0], [-2.088, 2.088, 0.0], [-2.088, 6.264, 0.0], [-4.176, 2.088, 1.579], [-4.176, 6.264, 1.579], [-4.176, 10.439, 1.579], [0.0, 2.088, 1.579], [0.0, 6.264, 1.579], [-4.176, 4.176, 3.158], [-4.176, 8.351, 3.158], [0.0, 0.0, 3.158], [0.0, 4.176, 3.158], [0.0, 8.351, 3.158], [-6.264, 4.176, 4.531], [2.088, 4.176, 4.531], [2.088, 8.351, 4.531], [-2.088, 4.176, 4.531], [-2.088, 8.351, 4.531], [-2.131, 10.453, 5.904], [-6.182, 6.255, 5.966], [2.073, 6.276, 5.911], [-2.035, 2.072, 5.862], [-2.097, 6.286, 5.961], [-0.018, 1.423, 7.457], [-4.193, 10.86, 7.499], [-4.117, 2.154, 7.452], [0.011, 5.817, 7.484], [-4.158, 6.338, 7.676], [0.265, 8.15, 8.644], [-4.297, 8.624, 9.299], [-3.766, 3.986, 9.511], [-0.982, 2.313, 9.861], [0.544, 4.786, 10.504], [2.101, 7.798, 10.423], [-6.498, 4.948, 10.513], [-1.046, 9.28, 10.543], [-2.44, 6.357, 10.606], [-0.202, 7.008, 11.636], [2.657, 5.581, 11.726], [-1.682, 4.169, 11.707], [-2.972, 1.566, 11.784], [-3.112, 8.465, 11.817], [-4.423, 5.609, 11.887], [1.198, 2.824, 11.89], [-5.791, 2.906, 11.889], [-0.189, 0.096, 11.901], [1.854, 7.737, 13.274], [0.479, 4.942, 13.292], [-0.91, 9.113, 13.311], [-2.298, 6.334, 13.323], [-3.703, 10.528, 13.33], [-0.913, 2.158, 13.349], [-3.707, 3.551, 13.353], [-5.104, 7.715, 13.347], [-6.486, 4.943, 13.394], [-0.222, 7.026, 14.829], [2.557, 5.644, 14.856], [-1.612, 4.257, 14.87], [-3.012, 1.459, 14.886], [-3.008, 8.424, 14.876], [-4.389, 5.644, 14.92], [1.169, 2.87, 14.917], [-0.232, 0.065, 14.919], [-5.792, 2.847, 14.924], [-0.922, 2.158, 16.416], [-6.487, 4.941, 16.426], [-3.698, 3.545, 16.421], [1.86, 7.725, 16.385], [-3.703, 10.508, 16.409], [-0.914, 9.111, 16.393], [0.471, 4.948, 16.382], [-5.093, 7.728, 16.404], [-2.302, 6.333, 16.39], [-0.227, 0.072, 17.957], [-5.788, 2.852, 17.961], [-3.009, 1.463, 17.958], [2.558, 5.642, 17.924], [-3.004, 8.422, 17.932], [-0.224, 7.031, 17.925], [1.165, 2.857, 17.949], [-4.396, 5.636, 17.952], [-1.617, 4.246, 17.946], [-0.923, 2.157, 19.51], [-6.488, 4.938, 19.504], [-3.7, 3.542, 19.508], [1.862, 7.73, 19.488], [-3.7, 10.511, 19.48], [-0.913, 9.113, 19.496], [0.469, 4.944, 19.472], [-5.095, 7.725, 19.453], [-2.306, 6.33, 19.476]]}, "structure_relaxed_in_r2scan": {"lattice_angstrom": [[4.176, 8.351, 0.0], [-8.351, 4.176, 0.0], [4.812, -0.784, 38.729]], "species": ["Ti", "Ti", "Ti", "Ti", "Ti", "Ti", "Ti", "Ti", "Ti", "Os", "Os", "Os", "Os", "Os", "Os", "Os", "Os", "Os", "Ti", "Ti", "Ti", "Ti", "Ti", "Ti", "Ti", "Ti", "Ti", "As", "As", "As", "Ga", "As", "As", "Ga", "Ga", "Ga", "Ga", "Ga", "Sb", "Sb", "Sb", "Sb", "Sb", "Ga", "Ga", "Ga", "Ga", "Ga", "As", "As", "As", "As", "As", "Ga", "Ga", "Ga", "Ga", "Ga", "Sb", "Sb", "Sb", "Sb", "Sb", "Ga", "Ga", "Ga", "Ga", "Ga", "As", "As", "As", "As", "As", "Ga", "Ga", "Ga", "Ga", "Ga", "Sb", "Sb", "Sb", "Sb", "Sb", "Ga", "Ga", "Ga", "Ga", "Ga", "As", "As", "As", "As", "As", "Ga", "Ga", "Ga", "Ga", "Ga", "Sb", "Sb", "Sb", "Sb", "Sb", "Ga", "Ga", "Ga", "Ga", "As", "As", "As", "As", "As", "Ti", "Ti", "Ti", "Ti", "Ti", "Ti", "Ti", "Ti", "Ti", "Os", "Os", "Os", "Os", "Os", "Os", "Os", "Os", "Os", "Ti", "Ti", "Ti", "Ti", "Ti", "Ti", "Ti", "Ti", "Ti", "Os", "Os", "Os", "Os", "Os", "Os", "Os", "Os", "Os", "Ti", "Ti", "Ti", "Ti", "Ti", "Ti", "Ti", "Ti", "Ti", "Os", "Os", "Os", "Os", "Os", "Os", "Os", "Os", "Os"], "cartesian_positions_angstrom": [[-2.2, 6.05, -17.856], [0.594, 4.65, -17.84], [-3.594, 3.26, -17.835], [-0.8, 1.857, -17.836], [-0.803, 8.831, -17.842], [1.985, 7.432, -17.833], [-4.982, 7.438, -17.833], [-6.371, 4.654, -17.829], [-3.591, 10.226, -17.791], [-1.496, 3.979, -16.346], [-0.118, 6.723, -16.304], [-4.276, 5.362, -16.295], [1.286, 2.571, -16.282], [-2.898, 8.116, -16.3], [4.075, 8.14, -16.255], [2.659, 5.322, -16.258], [-1.495, 10.921, -16.265], [1.29, 9.528, -16.261], [-0.824, 8.787, -14.85], [1.955, 7.374, -14.84], [-2.181, 6.021, -14.786], [-3.491, 3.336, -14.793], [-0.837, 1.987, -14.802], [0.476, 4.605, -14.752], [-6.328, 4.7, -14.796], [-4.942, 7.434, -14.761], [-3.577, 10.174, -14.668], [4.035, 8.247, -13.506], [-1.324, 10.969, -13.44], [2.54, 5.299, -13.41], [1.234, 9.286, -13.175], [-2.764, 8.069, -13.214], [-1.591, 4.002, -13.127], [-0.11, 6.816, -12.991], [-7.033, 6.679, -12.999], [-4.289, 5.529, -12.898], [-2.342, 9.931, -11.363], [-2.045, 2.251, -11.347], [-4.69, 10.446, -10.357], [0.367, 2.068, -10.359], [-0.617, 6.29, -10.296], [-3.57, 6.205, -10.266], [-0.112, 10.476, -9.976], [-4.098, 12.443, -8.737], [-4.17, 8.42, -8.737], [0.011, 4.143, -8.759], [-0.037, 8.271, -8.579], [-4.146, 4.286, -8.521], [-6.272, 4.227, -7.245], [2.09, 4.178, -7.336], [2.128, 8.32, -7.322], [-2.022, 4.126, -7.254], [-2.134, 8.362, -7.247], [-2.086, 10.464, -5.894], [-6.282, 6.311, -5.897], [2.102, 6.25, -5.923], [-2.086, 2.033, -5.902], [-2.087, 6.248, -5.901], [-4.176, 2.088, -4.326], [-4.176, 6.264, -4.326], [-4.176, 10.439, -4.326], [0.0, 2.088, -4.326], [0.0, 6.264, -4.326], [-4.176, 4.176, -2.748], [-4.176, 8.351, -2.748], [0.0, 0.0, -2.748], [0.0, 4.176, -2.748], [0.0, 8.351, -2.748], [-6.264, 4.176, -1.374], [2.088, 4.176, -1.374], [2.088, 8.351, -1.374], [-2.088, 4.176, -1.374], [-2.088, 8.351, -1.374], [-2.088, 10.439, 0.0], [-6.264, 6.264, 0.0], [2.088, 6.264, 0.0], [-2.088, 2.088, 0.0], [-2.088, 6.264, 0.0], [-4.176, 2.088, 1.579], [-4.176, 6.264, 1.579], [-4.176, 10.439, 1.579], [0.0, 2.088, 1.579], [0.0, 6.264, 1.579], [-4.176, 4.176, 3.158], [-4.176, 8.351, 3.158], [0.0, 0.0, 3.158], [0.0, 4.176, 3.158], [0.0, 8.351, 3.158], [-6.264, 4.176, 4.531], [2.088, 4.176, 4.531], [2.088, 8.351, 4.531], [-2.088, 4.176, 4.531], [-2.088, 8.351, 4.531], [-2.088, 10.452, 5.908], [-6.157, 6.256, 5.979], [2.029, 6.26, 5.89], [-2.002, 2.065, 5.899], [-2.146, 6.299, 5.962], [-0.005, 1.325, 7.519], [-4.196, 10.829, 7.438], [-4.069, 2.165, 7.519], [-0.034, 5.704, 7.453], [-4.171, 6.432, 7.681], [0.365, 8.041, 8.508], [-4.278, 8.703, 9.256], [-3.628, 3.132, 10.045], [-0.878, 1.798, 10.059], [0.621, 4.446, 10.423], [2.132, 7.427, 10.332], [-6.476, 4.579, 10.471], [-1.021, 8.87, 10.482], [-2.414, 5.942, 10.434], [-0.176, 6.618, 11.612], [2.698, 5.239, 11.723], [-1.559, 3.85, 11.742], [-2.942, 1.102, 11.82], [-3.084, 8.064, 11.769], [-4.386, 5.242, 11.788], [1.274, 2.459, 11.824], [-5.778, 2.525, 11.817], [-0.137, -0.312, 11.848], [1.912, 7.348, 13.254], [0.542, 4.56, 13.246], [-0.875, 8.735, 13.257], [-2.255, 5.951, 13.251], [-3.66, 10.128, 13.294], [-0.862, 1.783, 13.287], [-3.647, 3.169, 13.282], [-5.043, 7.352, 13.289], [-6.431, 4.563, 13.316], [-0.172, 6.648, 14.76], [2.612, 5.262, 14.812], [-1.555, 3.879, 14.807], [-2.96, 1.078, 14.824], [-2.953, 8.04, 14.811], [-4.334, 5.263, 14.825], [1.224, 2.487, 14.836], [-0.175, -0.314, 14.839], [-5.738, 2.465, 14.833], [-0.869, 1.783, 16.339], [-6.432, 4.563, 16.341], [-3.644, 3.169, 16.337], [1.91, 7.348, 16.322], [-3.649, 10.128, 16.343], [-0.862, 8.733, 16.324], [0.523, 4.572, 16.32], [-5.039, 7.351, 16.339], [-2.251, 5.957, 16.32], [-0.169, -0.306, 17.86], [-5.734, 2.475, 17.86], [-2.954, 1.085, 17.867], [2.614, 5.262, 17.853], [-2.951, 8.042, 17.856], [-0.17, 6.652, 17.842], [1.223, 2.478, 17.861], [-4.343, 5.259, 17.857], [-1.56, 3.87, 17.853], [-0.87, 1.782, 19.402], [-6.431, 4.562, 19.396], [-3.645, 3.169, 19.402], [1.916, 7.357, 19.386], [-3.645, 10.134, 19.385], [-0.859, 8.741, 19.397], [0.523, 4.567, 19.38], [-5.042, 7.346, 19.378], [-2.252, 5.954, 19.384]]}}], "notes_on_the_results": {"notes": ["in cell 1 the two interfaces together are rich in the semiconductor's anions, as the search could choose among a face's endings and add atoms; a real contact with fewer to draw on could have another barrier", "at electron barriers under 0.19 eV the Fermi level is inside r²SCAN's own conduction band, whose electrons may hold the barrier up", "at hole barriers under −0.03 eV the Fermi level is inside r²SCAN's own valence band, whose holes may hold the barrier up", "the search could add or remove atoms at the chemical potentials given, as if from a reservoir, and the interface energy includes what that gained; had the two crystals been their only source, with pure elements left over or the alloy's proportions shifted, the same cells would give 1.80 J/m², or less if those elements reacted in turn", "along (001) this ordered alloy is a stack of pure planes, and the search tried only three of each face's four endings, so which parent compound's layer meets the contact, and a surplus of up to a plane, may come from that limit or from only a slight preference"]}, "run_times": ["structure search with the learned potential PET-MAD, 6 runs (91 to 196 atoms): 543 to 1,315 s each on 16 vCPUs (AMD EPYC, Intel Xeon).", "r²SCAN relaxation in our DFT code (166 atoms): 1,138 s on 16 vCPUs (AMD EPYC).", "r²SCAN single point in our DFT code (166 atoms): 1,271 s on 60 vCPUs (Intel Xeon)."]}